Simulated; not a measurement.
{"formula": "PdS", "space_group": "P4_2/m", "property": "relaxed structure and ground state", "method": {"name": "r²SCAN+rVV10", "program": "dft", "in_general": "The crystal is relaxed with density functional theory in a plane-wave PAW code, using r²SCAN+rVV10, with spin. That is r²SCAN, a meta-GGA functional, with the nonlocal rVV10 term for dispersion forces. DFT starts from a learned potential's guess (PET-MAD or PET-OMat) where that lies near the starting structure, and from the starting structure too where the guess goes far. A few collinear magnetic orders are tried wherever a moment survives, and the relaxation keeps the starting symmetry unless such an order lowers it. All this is at 0 K, for perfectly ordered crystals, without zero-point energy, spin–orbit coupling or a Hubbard U."}, "values": {"volume_Å3_per_atom": 17.18, "density_g_per_cm3": 6.69, "formation_energy_eV_per_atom": -0.469, "cohesive_energy_eV_per_atom": 4.23, "band_gap_eV": 0.17, "least_direct_gap_eV": 0.3, "magnetic_order": "none"}, "structure": {"cell": {"a": 6.447, "c": 6.613}, "sites": [["Pd", "2c", 0, 0.5, 0], ["Pd", "2e", 0, 0, 0.25], ["Pd", "4j", 0.4687, 0.2575, 0], ["S", "8k", 0.1934, 0.3076, 0.2291]], "relaxed_in": "r²SCAN+rVV10", "starting_structure": "a measured one from the Crystallography Open Database", "before_relaxation": {"space_group": "P4_2/m", "cell": {"a": 6.429, "c": 6.611}, "sites": [["Pd", "2c", 0, 0.5, 0], ["Pd", "2e", 0, 0, 0.25], ["Pd", "4j", 0.4678, 0.2571, 0], ["S", "8k", 0.1936, 0.3075, 0.229]]}}, "measured": ["Measured at an unlisted temperature: a = 6.429 Å and c = 6.611 Å (Brese et al., Acta Crystallographica C, 1985; COD 9013399). The relaxed volume is 0.6% larger. In the measured cell, the relaxed fractional coordinates put every atom within 0.01 Å of its measured place."], "notes_on_the_results": {"notes": ["Relaxed PdS: space group P4_2/m, 16 atoms in the primitive cell, 17.18 Å³ per atom, 6.69 g/cm³", "Neighbours: Pd1 has 8 S (4 at 2.32 and 4 at 3.32 Å) [PdS₄ square, angles 81 to 99°]. Pd2 has 4 S at 2.35 Å [PdS₄ square]. Pd3 has 4 S (2 at 2.34 and 2 at 2.36 Å) [PdS₄ square, angles 80 to 100°]. S has 5 Pd (4 at 2.32 to 2.36 and 1 at 3.32 Å). The shortest Pd–Pd distance is 3.15 Å.", "Formation energy: −0.469 eV per atom, from fcc Pd (space group Fm-3m, ferromagnetic in r²SCAN+rVV10, unlike the real metal; the moments lower it by about 10 meV per atom) and orthorhombic S₈ (space group Fddd).", "Magnetism: no moments survive from a start with parallel spins.", "Band gap (r²SCAN+rVV10): 0.17 eV, indirect, from Z to Γ. The least direct gap is 0.30 eV, at Γ."]}, "run_times": {"this_calculation": ["r²SCAN+rVV10 single point, 4 runs (16 atoms): from 6 s (48 k-points, light settings) to 13 s (128 k-points) on 4 vCPUs (AMD EPYC), summing to 40 s.", "r²SCAN+rVV10 relaxation (16 atoms, 96 k-points, 5 steps): 7 s on 16 vCPUs (AMD EPYC).", "r²SCAN+rVV10 single point with band energies, 2 runs (16 atoms, 96 k-points): 8 s (bands at 19 k-points) and 11 s (bands at 87 k-points) on 16 vCPUs.", "Together these used 9.6 vCPU-minutes."]}}